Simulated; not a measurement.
{"formula": "Ba2Ru3O9", "space_group": "I23", "property": "electric field gradients and quadrupole couplings", "method": {"name": "r²SCAN", "program": "dft", "known_error": "In our tests on 74 crystals, none a known magnet or with a U, 83 quadrupole couplings lay typically 10% from the measured ones, but small ones can be far off, and in four salts with nearly degenerate d orbitals Fe's Mössbauer splittings were mostly 1.6 to 3 times too large."}, "notes": ["The gradients are for atoms at rest. Vzz is the tensor's principal value of largest size. A coupling is the size of eQVzz/h, for the isotope's tabulated quadrupole moment Q (Stone, IAEA, INDC(NDS)-0833, 2021). A site's number counts its element's sites in the structure's order.", "The gradients are those of the magnetic state, whose order, uneven filling of the orbitals or slight distortion can give a site a gradient or an asymmetry that the structure's symmetry forbids. Where it makes a site's atoms differ, the largest is given. An NQR line leaves out the hyperfine field of that order, which would split it.", "The remaining notes are on the crystal's structure and ground state.", "Without a U, r²SCAN can turn an insulating oxide or halide with moments into a metal.", "r²SCAN can give a metal moments that are too large, or that the real one lacks, and can choose the wrong order."], "caution": "Some of these results are doubtful; see the notes after them.", "structure": {"cell": {"a": 9.404}, "sites": [["Ba", "8c", 0.1881, 0.1881, 0.1881], ["Ru", "12e", 0.3495, 0.5, 0], ["O", "12d", 0.3515, 0, 0], ["O", "24f", 0.0156, 0.3507, 0.7066]], "relaxed_in": "r²SCAN", "starting_structure": "a guess, made by putting other elements into another crystal's structure, and relaxing or resizing it with learned potentials"}, "values": {"sites": {"Ba": {"Vzz_1e21_V_per_m2": 23.7, "asymmetry": 0.0, "isotope": "137Ba", "quadrupole_coupling_size_MHz": 135, "highest_NQR_line_MHz": 67.5}, "Ru": {"Vzz_1e21_V_per_m2": 3.8, "asymmetry": 0.48, "isotope": "101Ru", "quadrupole_coupling_size_MHz": 42.3, "highest_NQR_line_MHz": 12.2}, "O1": {"Vzz_1e21_V_per_m2": -7.69, "asymmetry": 0.31, "Vzz_axis": "along ⟨100⟩", "isotope": "17O", "quadrupole_coupling_size_MHz": 4.76, "highest_NQR_line_MHz": 1.4}, "O2": {"Vzz_1e21_V_per_m2": 7.13, "asymmetry": 0.3, "Vzz_axis": "at 21° to its shortest bond (to Ru)", "isotope": "17O", "quadrupole_coupling_size_MHz": 4.41, "highest_NQR_line_MHz": 1.3}}}, "ground_state": {"method": "r²SCAN", "program": "dft", "energy_above_hull_meV_per_atom": 0, "magnetic_order": "antiferromagnetic"}, "notes_on_the_results": {"notes": ["By Löwdin's projections, O1's p orbital along the axis of Vzz holds 1.74 electrons, and the two across it 1.57 each on average; O2's p orbital along the axis of Vzz holds 1.52 electrons, and the two across it 1.68 each on average. These counts move charge from anions to cations, so they compare only between sites with like neighbours, and to about 0.03 electron. In our tests an imbalance of under 0.2 electron followed the gradient poorly.", "At Ba and Ru, a coarser mesh of k-points may change the gradient by up to a quarter, or by 0.04 × 10²¹ V/m² where it is small.", "The remaining notes are on the crystal's structure and ground state.", "The ground state leaves out spin–orbit coupling, which is strong on Ru, and can change or remove the moments, and with them the order and any gap."]}, "run_times": {"this_property": ["r²SCAN single point with electric field gradients, 2 runs (56 atoms, spin-polarised): 1.9 min (5×5×5 k-mesh) and 2.4 min (128 k-points) on 16 vCPUs (AMD EPYC).", "r²SCAN single point (56 atoms, 108 k-points, spin-polarised): 2.6 min on 16 vCPUs (AMD EPYC).", "Together these used 1.9 vCPU-hours."]}}